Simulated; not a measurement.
{"formula": "Tl6SnBr8", "space_group": "R-3", "property": "band gap", "method": {"name": "HSE06, without phonons or spin–orbit coupling, but for the values that name the coupling", "program": "dft", "known_error": "In our tests on ten halides of Tl or Pb, HSE06 without spin–orbit coupling missed the measured gap by 0.3 eV on average, either way."}, "notes": ["HSE06's band edges were sought on its k-mesh, at points where the ground state's bands lie at or near their edges, and where its own levels pointed to a narrower gap. So a place that symmetry doesn't fix is usually taken from those bands, and is only rough.", "The change that spin–orbit coupling makes to the gap is from HSE06 made self-consistent with it.", "In our tests on five halides of Tl or Pb, HSE06's gap with the coupling was 0.4 to 1.0 eV narrower than the measured one.", "Coordinates of k are in the reciprocal axes of the conventional cell."], "values": {"band_gap_eV": 3.24, "gap_type": "indirect", "valence_top_at": "near k = (0.36, 0.14, 0.16)", "conduction_bottom_at": "near k = (0.6, −0.34, 0.79)", "least_direct_gap_eV": 3.28, "least_direct_gap_at": "near k = (0.42, 0.28, 0.19)", "band_gap_with_spin_orbit_eV": 2.99, "least_direct_gap_with_spin_orbit_eV": 3.03}, "structure": {"cell": {"a": 9.709, "c": 19.192}, "sites": [["Tl", "18f", 0.0134, 0.4008, 0.9221], ["Sn", "3a", 0, 0, 0], ["Br", "6c", 0, 0, 0.3331], ["Br", "18f", 0.0037, 0.2528, 0.0873]], "relaxed_in": "r²SCAN+rVV10", "starting_structure": "a calculated one from the Alexandria database"}, "ground_state": {"method": "r²SCAN+rVV10", "program": "dft", "energy_above_hull_meV_per_atom": 35, "band_gap_eV": 2.83, "band_gap_with_spin_orbit_eV": 2.58, "magnetic_order": "none"}, "notes_on_the_results": {"notes": ["At their nearest, the two edges' k-points lie 0.16 Å⁻¹ apart."]}, "run_times": {"this_property": ["HSE06 single point with band energies, 2 runs (15 atoms): 27 s (9 k-points, bands at 4 k-points) and 40 s (3×3×3 k-mesh, bands at 6 k-points) on 16 vCPUs (Intel Xeon).", "HSE06+SOC single point with band energies (15 atoms, 9 k-points, bands at 4 k-points): 3.6 min on 32 vCPUs (Intel Xeon).", "Together these used 2.2 vCPU-hours."]}}